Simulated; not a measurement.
{"material": "amorphous SiO₂/largely crystalline HfO₂ with an oxide layer of 75% Po and 25% Lu", "family": "dipole layers between amorphous silica and largely crystalline hafnia", "design": {"dopant": "Lu", "codopant": "Po", "share": 75}, "added_cations_1e14_per_cm2": {"Lu": 1.81, "Po": 5.44}, "method": "Learned potentials made this structure. NEP89 quenched the two films, and PET-MAD relaxed them, and then, with every mass set to 25 u, melted the middle of the stack at 5000 K, held it at 3200 K for 4.5 ps, cooled it to 1400 K in 9 ps and then to 100 K, and relaxed it. r²SCAN at 500 eV (PAW, Γ point, dipole correction) then relaxed it for up to 12 steps, towards 0.12 eV/Å. Atoms tagged 0 stayed where the potentials put them, and those tagged 2 moved as one body. The undoped stacks' and crystalline oxides' values were calculated beforehand in the DFT code, with the same PAW files. A threshold shift is the vacuum step of a blank, which is the same stack with a layer of HfO₂, less this stack's.", "check_against_measurements": "This method missed its check: for six elements, differences between mean shifts were 0.32 V off, where 0.25 was allowed and predicting no change gives 0.44. That supports a large change's direction, and not its size. The other quantities are unchecked. No measured shift was compared for Lu. No measured shift was compared for Po.", "limits": "There is no silicon channel, gate metal or fixed charge, and the layer was put at the interface by hand. The potentials have no explicit long-range electrostatics. PET-MAD's energies favour large dipoles more than r²SCAN's do, so it probably exaggerates differences between layers. The slab's free faces can set its gap. The melt's height is fixed by an assumed volume for each oxide, which the added thickness mostly repeats.", "note": "This is one small glass. Its step scatters from glass to glass by 0.6 to 1.2 V, depending on the layer, so only the mean of many is a prediction. A state's shares are as the DFT code divides it among the atoms, and another division would give other shares.", "zero_of_the_shifts": "The blank only adds HfO₂ to HfO₂, which should shift nothing, yet its vacuum step lies 0.26 ± 0.05 V from that of the stack with no layer, for an unknown cause. So the zero of these shifts is unsure by about that much, and those from the blank were mostly more negative than the measured ones.", "threshold_shift_of_all_cells_V": {"mean": -0.796, "standard_error": 0.071, "cells": 125, "mean_from_the_stack_with_no_layer": -0.527}, "r2SCAN": {"vacuum_step_hafnia_less_silica_eV": -1.314, "slab_gap_eV": 2.988, "highest_filled_state_shares": {"Si": 0.04, "O": 0.87, "Hf": 0.0, "Po": 0.08, "Lu": 0.0}, "lowest_empty_state_shares": {"Si": 0.01, "O": 0.45, "Hf": 0.03, "Po": 0.5, "Lu": 0.01}, "threshold_shift_V": -0.661, "largest_force_left_eV_per_angstrom": 0.076, "dopants": {"Lu": {"effective_coordination_number": 6.25, "oxygen_bond_angstrom": 2.276, "share_of_its_oxygens_on_Si": 0.29, "share_of_its_oxygens_on_Hf": 0.57}, "Po": {"effective_coordination_number": 3.58, "oxygen_bond_angstrom": 2.076, "share_of_its_oxygens_on_Si": 0.55, "share_of_its_oxygens_on_Hf": 0.3}}, "Si_O_Si_bridges": 41, "oxygens_on_one_Si": 14, "O_O_bonds": 0}, "structure_from_the_learned_potentials": {"cell_angstrom": [10.5, 10.5, 30.0], "elements": "Si Si O O O Si O Si Si O O Si O O Si O O O O O O Si O O Si Si Si Si O O O Si O O O O Si O Si O O O O O Si O O O Si O O Si O Si O O Si O O O Si O Si O O O O O Si O Si O O O O Hf O Hf O Hf O O Hf O Hf Hf O O Hf O O O Hf O Hf O Hf O O O Hf O Hf O Hf Hf O Hf O O O O O O O O O O O O Hf O O O O Hf Hf O O Hf O O O Hf Hf Hf O Hf O O Hf O O O Po O O O O Po Lu O Lu O Po O O O O O O O Po Po Po O O", "tags": "01101100010001111011011010111101100111011111110010010011101000001100010021211111222212222112121221111122111221211121212122121212122221222111221111111111111111111111111", "positions_angstrom": [[5.265, 9.789, 6.455], [7.586, 5.748, 9.519], [3.665, 7.656, 18.046], [4.364, 3.748, 6.859], [8.658, 5.239, 10.617], [0.904, 5.27, 12.921], [2.082, 4.79, 7.51], [4.171, 7.804, 8.468], [0.012, 1.104, 7.182], [5.636, 8.016, 12.341], [4.382, 6.175, 8.187], [0.307, 8.926, 6.19], [2.952, 1.602, 7.665], [1.988, 1.233, 12.527], [10.052, 9.372, 11.075], [9.749, 1.662, 13.336], [6.06, 5.373, 12.745], [5.263, 8.869, 7.832], [0.333, 7.049, 18.797], [9.46, 8.318, 9.984], [6.665, 4.502, 8.98], [6.631, 6.75, 12.116], [1.783, 2.929, 9.41], [0.81, 10.486, 6.293], [2.334, 10.485, 11.589], [8.231, 9.89, 6.427], [3.075, 7.865, 16.531], [9.478, 7.556, 13.269], [5.746, 5.522, 15.454], [3.543, 9.556, 12.142], [0.596, 0.721, 8.68], [6.158, 1.188, 11.691], [9.573, 7.804, 14.864], [3.448, 6.298, 5.819], [4.139, 8.991, 5.529], [9.473, 0.344, 10.859], [4.815, 9.0, 11.32], [6.654, 2.486, 10.833], [2.056, 1.378, 8.998], [2.802, 6.435, 15.89], [0.57, 4.5, 11.528], [1.49, 8.448, 16.874], [6.7, 6.71, 10.483], [4.88, 1.661, 12.543], [9.868, 4.188, 10.521], [5.781, 10.271, 10.942], [1.498, 8.148, 5.399], [10.365, 4.466, 8.986], [9.012, 1.481, 11.907], [6.758, 9.815, 5.768], [2.825, 8.132, 7.61], [5.801, 3.448, 9.874], [8.307, 6.558, 8.279], [2.994, 7.885, 6.002], [4.227, 8.16, 10.038], [2.858, 0.599, 10.136], [5.904, 4.604, 14.167], [8.932, 0.849, 6.818], [9.507, 8.983, 12.549], [9.318, 9.075, 5.501], [3.603, 5.219, 7.08], [0.397, 2.699, 7.071], [4.455, 2.186, 7.466], [5.073, 0.924, 6.629], [4.582, 4.131, 10.707], [9.275, 2.766, 10.954], [5.297, 2.321, 8.865], [10.45, 8.149, 7.608], [1.056, 3.74, 8.18], [8.037, 6.928, 12.905], [9.045, 8.014, 8.438], [8.076, 9.159, 7.86], [2.152, 5.63, 24.541], [9.193, 6.917, 20.729], [9.148, 5.63, 24.538], [9.069, 8.387, 19.349], [7.478, 9.765, 19.039], [3.878, 5.683, 20.408], [7.561, 0.97, 12.48], [7.377, 0.642, 20.478], [9.141, 2.82, 24.597], [2.147, 0.379, 24.547], [0.399, 1.671, 24.175], [0.403, 0.418, 22.592], [9.118, 3.187, 19.346], [9.155, 9.509, 23.078], [9.153, 0.381, 24.549], [0.398, 3.144, 22.789], [3.9, 6.919, 24.174], [5.678, 1.789, 20.616], [7.389, 7.276, 18.982], [5.65, 8.069, 24.601], [7.343, 5.896, 20.438], [5.646, 0.379, 24.534], [2.152, 8.625, 19.215], [7.408, 0.412, 22.591], [2.151, 4.257, 23.07], [10.044, 2.263, 16.073], [2.183, 4.547, 20.932], [3.89, 2.223, 18.974], [5.706, 3.23, 19.092], [5.744, 9.758, 20.927], [9.146, 4.255, 23.072], [7.386, 5.666, 22.591], [0.484, 5.706, 20.413], [3.86, 0.781, 20.479], [9.146, 9.73, 20.969], [5.643, 4.259, 23.074], [2.152, 2.822, 24.598], [1.977, 1.749, 20.446], [2.15, 8.072, 24.599], [0.44, 4.23, 18.921], [2.078, 9.759, 20.935], [4.225, 4.801, 18.617], [7.405, 8.39, 22.789], [1.392, 0.403, 15.243], [5.645, 5.627, 24.552], [9.132, 1.792, 20.798], [3.888, 0.41, 22.586], [3.675, 9.144, 15.735], [5.651, 9.501, 23.07], [5.643, 2.82, 24.598], [2.281, 7.028, 20.4], [3.901, 8.386, 22.781], [2.493, 5.129, 13.056], [3.895, 1.67, 24.167], [1.912, 2.686, 18.526], [3.897, 3.134, 22.773], [2.14, 0.63, 17.723], [7.399, 6.919, 24.175], [0.403, 8.39, 22.779], [0.405, 5.667, 22.586], [7.393, 3.14, 22.779], [0.321, 0.583, 20.505], [0.403, 6.923, 24.169], [2.152, 9.508, 23.072], [3.904, 5.663, 22.59], [5.724, 8.608, 19.114], [2.493, 3.079, 16.616], [0.291, 6.757, 12.786], [7.396, 1.673, 24.17], [9.155, 8.069, 24.601], [5.617, 3.062, 16.983], [9.222, 4.46, 20.932], [0.026, 6.962, 16.582], [1.157, 9.444, 11.153], [0.016, 1.707, 18.656], [8.45, 0.167, 16.266], [7.472, 2.008, 18.798], [0.69, 2.517, 14.461], [4.021, 4.693, 16.393], [6.063, 0.682, 15.402], [10.493, 0.185, 16.969], [0.095, 4.567, 14.171], [7.108, 9.353, 15.575], [3.936, 9.781, 19.163], [5.408, 7.024, 20.4], [9.275, 8.408, 17.231], [7.063, 3.442, 14.312], [0.318, 9.657, 19.02], [7.496, 4.496, 18.999], [5.999, 8.782, 17.085], [3.252, 0.701, 16.011], [7.287, 2.273, 16.011], [3.481, 3.274, 12.295], [4.447, 3.784, 14.119], [5.624, 4.484, 20.883]]}, "structure_after_r2SCAN": {"cell_angstrom": [10.5, 10.5, 30.0], "elements": "Si Si O O O Si O Si Si O O Si O O Si O O O O O O Si O O Si Si Si Si O O O Si O O O O Si O Si O O O O O Si O O O Si O O Si O Si O O Si O O O Si O Si O O O O O Si O Si O O O O Hf O Hf O Hf O O Hf O Hf Hf O O Hf O O O Hf O Hf O Hf O O O Hf O Hf O Hf Hf O Hf O O O O O O O O O O O O Hf O O O O Hf Hf O O Hf O O O Hf Hf Hf O Hf O O Hf O O O Po O O O O Po Lu O Lu O Po O O O O O O O Po Po Po O O", "tags": "01101100010001111011011010111101100111011111110010010011101000001100010021211111222212222112121221111122111221211121212122121212122221222111221111111111111111111111111", "positions_angstrom": [[5.265, 9.789, 6.455], [7.569, 5.753, 9.511], [3.45, 7.439, 17.877], [4.364, 3.748, 6.859], [8.643, 5.251, 10.61], [0.764, 5.175, 12.95], [2.082, 4.79, 7.51], [4.171, 7.804, 8.468], [0.012, 1.104, 7.182], [5.598, 8.032, 12.34], [4.382, 6.175, 8.187], [0.307, 8.926, 6.19], [2.952, 1.602, 7.665], [2.062, 1.312, 12.581], [9.992, 9.387, 11.085], [9.756, 1.665, 13.238], [5.943, 5.387, 12.758], [5.263, 8.869, 7.832], [0.188, 6.838, 18.713], [9.473, 8.309, 9.983], [6.665, 4.502, 8.98], [6.554, 6.737, 12.103], [1.786, 2.929, 9.41], [0.81, 10.486, 6.293], [2.321, 10.538, 11.627], [8.231, 9.89, 6.427], [2.835, 7.675, 16.382], [9.421, 7.498, 13.217], [5.573, 5.492, 15.462], [3.502, 9.557, 12.155], [0.596, 0.721, 8.68], [6.106, 1.199, 11.688], [9.522, 7.706, 14.812], [3.448, 6.298, 5.819], [4.139, 8.991, 5.529], [9.334, 0.316, 10.832], [4.775, 9.015, 11.318], [6.598, 2.509, 10.852], [2.056, 1.378, 8.998], [2.518, 6.231, 15.781], [0.491, 4.388, 11.555], [1.27, 8.276, 16.751], [6.66, 6.7, 10.474], [4.815, 1.643, 12.523], [9.815, 4.161, 10.494], [5.739, 10.28, 10.935], [1.498, 8.148, 5.399], [10.365, 4.466, 8.986], [8.931, 1.489, 11.866], [6.758, 9.815, 5.768], [2.825, 8.132, 7.61], [5.768, 3.47, 9.867], [8.307, 6.558, 8.279], [2.994, 7.885, 6.002], [4.196, 8.168, 10.04], [2.839, 0.625, 10.167], [5.793, 4.588, 14.169], [8.932, 0.849, 6.818], [9.445, 8.946, 12.542], [9.318, 9.075, 5.501], [3.603, 5.219, 7.08], [0.397, 2.699, 7.071], [4.455, 2.186, 7.466], [5.073, 0.924, 6.629], [4.54, 4.147, 10.67], [9.176, 2.742, 10.863], [5.297, 2.321, 8.865], [10.45, 8.149, 7.608], [1.056, 3.74, 8.18], [7.96, 6.895, 12.889], [9.045, 8.014, 8.438], [8.076, 9.159, 7.86], [2.018, 5.359, 24.454], [9.047, 6.661, 20.642], [9.014, 5.359, 24.451], [8.928, 8.152, 19.287], [7.347, 9.537, 18.976], [3.721, 5.427, 20.35], [7.495, 0.996, 12.504], [7.242, 0.409, 20.407], [9.007, 2.549, 24.51], [2.013, 0.108, 24.46], [0.265, 1.4, 24.088], [0.269, 0.147, 22.505], [8.981, 2.95, 19.244], [9.02, 9.238, 22.991], [9.019, 0.11, 24.462], [0.264, 2.873, 22.702], [3.766, 6.648, 24.086], [5.545, 1.543, 20.545], [7.25, 7.046, 18.895], [5.516, 7.798, 24.514], [7.196, 5.647, 20.339], [5.511, 0.108, 24.447], [1.995, 8.371, 19.115], [7.274, 0.141, 22.504], [2.017, 3.986, 22.983], [9.811, 2.188, 16.064], [2.032, 4.271, 20.834], [3.78, 1.931, 18.88], [5.548, 2.979, 19.023], [5.596, 9.509, 20.835], [9.011, 3.984, 22.985], [7.252, 5.395, 22.504], [0.338, 5.462, 20.324], [3.736, 0.502, 20.401], [9.023, 9.484, 20.89], [5.509, 3.988, 22.987], [2.018, 2.551, 24.511], [1.861, 1.484, 20.358], [2.016, 7.801, 24.512], [0.298, 4.016, 18.828], [1.931, 9.49, 20.842], [3.987, 4.522, 18.555], [7.27, 8.119, 22.702], [1.191, 0.327, 15.142], [5.511, 5.356, 24.465], [8.994, 1.55, 20.698], [3.754, 0.139, 22.499], [3.438, 8.954, 15.58], [5.517, 9.23, 22.983], [5.508, 2.549, 24.511], [2.141, 6.765, 20.29], [3.767, 8.115, 22.694], [2.319, 4.919, 13.19], [3.761, 1.399, 24.08], [1.813, 2.481, 18.488], [3.763, 2.863, 22.686], [2.012, 0.414, 17.612], [7.265, 6.648, 24.088], [0.269, 8.119, 22.692], [0.27, 5.396, 22.499], [7.258, 2.869, 22.692], [0.188, 0.342, 20.426], [0.269, 6.652, 24.082], [2.018, 9.237, 22.985], [3.77, 5.392, 22.503], [5.595, 8.382, 19.025], [2.336, 2.89, 16.541], [0.216, 6.68, 12.716], [7.262, 1.402, 24.082], [9.021, 7.798, 24.514], [5.455, 2.899, 16.89], [9.076, 4.205, 20.832], [-0.18, 6.805, 16.515], [1.086, 9.557, 11.237], [-0.09, 1.495, 18.583], [8.29, 0.031, 16.171], [7.316, 1.779, 18.699], [0.527, 2.52, 14.538], [3.84, 4.55, 16.328], [5.896, 0.54, 15.272], [10.329, -0.003, 16.902], [-0.116, 4.547, 14.193], [6.935, 9.239, 15.508], [3.785, 9.514, 19.083], [5.246, 6.767, 20.264], [9.074, 8.224, 17.172], [6.986, 3.464, 14.334], [0.174, 9.439, 18.921], [7.361, 4.273, 18.886], [5.808, 8.723, 17.005], [3.05, 0.492, 15.882], [7.098, 2.142, 15.917], [3.441, 3.236, 12.254], [4.373, 3.712, 14.103], [5.489, 4.23, 20.779]]}, "run_times": ["melt and quench of 2 cells with the learned potential PET-MAD, 64 runs (167 atoms): 2,198 to 5,566 s each on 4 vCPUs (AMD EPYC, Intel Xeon).", "r²SCAN relaxation, 126 runs (167 atoms): 464 to 2,508 s each on 16 vCPUs (AMD EPYC, Intel Xeon).", "HSE06 single point, 4 runs (167 atoms): 649 to 1,400 s each on 16 vCPUs (AMD EPYC, Intel Xeon)."]}